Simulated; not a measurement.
{"formula": "Fr3K2AgSb2", "space_group": "R-3m", "property": "spin–orbit splittings at the band edges", "method": {"name": "r²SCAN with spin–orbit coupling", "program": "dft", "known_error": "In our tests on 11 semiconductors with no atom heavier than tellurium, r²SCAN's split-off energies were typically 5% under the measured ones (in Carrier and Wei, arXiv:cond-mat/0403409), while its gaps are usually too narrow, and its spin splittings have had only one test against measurement (Sakano et al., arXiv:1205.3005)."}, "notes": ["The bands, and so the gap, were made self-consistent with spin–orbit coupling, with no atom moved.", "The crystal has an inversion, which with time reversal keeps every level twofold, so no band's spins are split.", "Coordinates of k are in the reciprocal axes of the conventional cell.", "The remaining notes are on the crystal's structure and ground state.", "Nearly all the compounds of Fr from which the hull is built are copies of like elements' compounds, so a missing competing phase is likelier than usual.", "The gap in r²SCAN+rVV10 is typically 20 to 30% too narrow, by our tests.", "With spin–orbit coupling a gap in r²SCAN+rVV10 is usually too narrow, so it needn't be nearer the real one than the gap without."], "values": {"r²SCAN_gap_without_the_coupling_eV": 1.29, "r²SCAN_gap_with_the_coupling_eV": 1.14, "valence_top_at": "zone-boundary point k = (0, 0, 1.5)", "conduction_bottom_at": "Γ", "valence_spin_splitting_meV": 0, "valence_spin_splitting_coefficient_α_eV_Å": 0, "conduction_spin_splitting_meV": 0, "conduction_spin_splitting_coefficient_α_eV_Å": 0}, "structure": {"cell": {"a": 6.275, "c": 29.444}, "sites": [["Fr", "3a", 0, 0, 0], ["Fr", "6c", 0, 0, 0.1374], ["K", "6c", 0, 0, 0.2852], ["Ag", "3b", 0, 0, 0.5], ["Sb", "6c", 0, 0, 0.4084]], "relaxed_in": "r²SCAN+rVV10", "starting_structure": "a guess, made by putting other elements into another crystal's structure, with its cell estimated from like compounds, by learned potentials and a fit to DFT's volumes"}, "ground_state": {"method": "r²SCAN+rVV10", "program": "dft", "energy_above_hull_meV_per_atom": 0, "magnetic_order": "none"}, "notes_on_the_results": {"notes": ["Without the coupling, neither edge is a threefold level that lies clear of the other bands, so no split-off energy is given."]}, "run_times": {"this_property": ["r²SCAN single point, 2 runs (8 atoms): 6 s (32 k-points) and 8 s (108 k-points) on 4 vCPUs (AMD EPYC).", "r²SCAN single point with band energies, 4 runs (8 atoms, 32 k-points): from 8 s (bands at 6 k-points) to 19 s (bands at 15 k-points) on 4 vCPUs (Intel Xeon), summing to 59 s.", "r²SCAN+SOC single point with band energies (8 atoms, 32 k-points, with a search for the band edges over many further k-points): 64 s on 16 vCPUs (AMD EPYC).", "Together these used 22 vCPU-minutes."]}}